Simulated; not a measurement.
{"formula": "Ag3HfF7", "space_group": "Cm", "property": "point defect", "of": {"defect": "F vacancy", "site": ["F", "4b", 0.364, 0.1878, 0.8619]}, "method": {"name": "HSE06 supercell at one k-point, with the atoms held where r²SCAN left them after a search in PBEsol, and corrected for its size", "program": "VASP 6.6.1, with our DFT code for the band gap and the permittivities, and pydefect 0.10.1 for the correction", "known_error": "Seven anion vacancies' levels were 0.5 eV from measured ones on average."}, "notes": ["Charges from +1 to −1 were calculated, in a supercell of 55 atoms whose images lie 9.6 Å apart. There, at one mean-value k-point, away from Γ, VASP relaxed ten defect structures with PBEsol, and then, with r²SCAN, the best at each charge that the defect held. A relaxation stops, often at its first step in the second functional, once it is predicted to gain under 4 meV more in the first or 8 meV in the second, and that gain is counted. One that runs out of steps may have up to 50 meV left. The size correction (after Kumagai and Oba) uses a static permittivity of 7 to 35 by axis. Of three sites it is on the one that is lowest at a charge of +1, by 0.01 and 0.24 eV in PBEsol. Its other charges were started only there, and on another site its levels may differ. Of the five sites that F has, only three were calculated.", "Only the nearest neighbours are listed, so longer bonds may be left out.", "The remaining notes are on the crystal's structure and ground state.", "r²SCAN puts Cu's and Ag's filled d levels too high, so such a compound's gap is typically 1 to 2 eV too narrow, and can close."], "caution": "Some of these results are doubtful; see the notes after them.", "values": {"host_band_gap_eV": 3.49, "stable_charges": null, "transition_levels": [{"charges": "+1/-1", "above_valence_band_eV": null, "below_conduction_band_eV": null}]}, "structure": {"cell": {"a": 7.723, "b": 7.587, "c": 6.26, "beta": 119.99}, "sites": [["Ag", "2a", 0, 0, 0], ["Ag", "4b", 0.0086, 0.2142, 0.6043], ["Hf", "2a", 0.5547, 0, 0.1056], ["F", "2a", 0.3402, 0, 0.2049], ["F", "2a", 0.6288, 0, 0.8291], ["F", "2a", 0.8664, 0, 0.2779], ["F", "4b", 0.1432, 0.2883, 0.3343], ["F", "4b", 0.364, 0.1878, 0.8619]], "relaxed_in": "r²SCAN", "starting_structure": "a calculated one from the Alexandria database"}, "ground_state": {"method": "r²SCAN", "program": "our DFT code", "energy_above_hull_meV_per_atom": 14, "magnetic_order": "none"}, "notes_on_the_results": {"notes": ["VASP then ran HSE06 on three of the defect's structures and on the perfect cell, with the atoms held. Those are the states that were stable in r²SCAN or might become so, and the hybrid hasn't tested any other charge. The valence-band top is the perfect cell's highest level, moved by r²SCAN's step from its k-point to the true top, and the gap of 3.5 eV is HSE06's by our DFT code. These values leave out spin–orbit coupling, which narrows the ground state's gap by 0.09 eV.", "The study in r²SCAN has these doubts. At a charge of −1, but for the move of the conduction-band bottom to HSE06's, electrons are bound hardly more deeply than in the perfect crystal, if at all, and may lie on the host. So that charge isn't counted. Whether a charge more negative than +1 is stable isn't known, since that turns on an energy that this method can't give. The hybrid ran only on its structures, so a level beside a charge of −1 isn't settled here either.", "As the Fermi level rises through the gap, the defect's charge seems to go from +1 to −1. (+1/−1) isn't settled, and came out 3.24 eV above the valence-band top and 0.25 eV below the conduction-band bottom. It takes more than one electron at once (negative U), and there the charge 0 lies 0.20 eV higher by a hydrogen-like estimate.", "Counting from the valence-band top, the study from r²SCAN's energies, in the same gap, has (+1/−1) at 3.05 eV. Not all of that study's levels are settled.", "At a charge of +1, one F atom nearby moves 2.0 Å, to lie between two empty sites, and then has 1 Hf at 1.98 Å and 1 Ag at 2.38 Å. At a charge of −1, one Ag atom nearby moves 1.1 Å towards the site, and then has 3 F at 2.60 to 2.83 Å and 4 Ag at 2.79 to 3.01 Å, while one other Ag atom moves 0.6 Å towards the site.", "At a charge of −1 at least one starting structure didn't settle, or rearranged the whole cell, and is left out.", "HSE06 often makes so wide a gap too narrow, by a few tenths of an eV or, in the widest, by over 2 eV, so levels may lie further from one edge or both than is given, and one just inside the true gap may be missed."]}, "run_times": {"this_property": ["Our DFT code, r²SCAN single point (11 atoms, 60 k-points): 12 s on 4 vCPUs (AMD EPYC).", "Our DFT code, HSE06 single point with band energies (11 atoms, 60 k-points, bands at 3 k-points): 76 s on 16 vCPUs (AMD EPYC).", "Our DFT code, r²SCAN single point with band energies (11 atoms, 128 k-points, bands at 4 k-points): 19 s on 4 vCPUs (AMD EPYC).", "Our DFT code, r²SCAN DFPT Γ-point phonons, permittivity and Born charges with their ground state (11 atoms, 100 k-points, further k-points of its own for the field's response): 63 s on 16 vCPUs (AMD EPYC).", "pydefect, finite-size charge corrections, 11 runs: 2 to 3 s each on 4 vCPUs, summing to 26 s.", "Its runs, timed or not, include those on the perfect crystal, and the semilocal search for the defect's structures."]}}